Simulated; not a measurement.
{"property": "formation energy and charge levels of a defect in a 2D semiconductor or insulator", "host": "monolayer WSe₂ (2H)", "formula": "WSe2", "defect": "an adatom of Au", "symbol": "Au_ad", "series": ["Adatoms on monolayer WSe₂, with what is put in changing", "Monolayers with Au as an adatom, with the host changing", "Au_ad in monolayer WSe₂, with the biaxial strain changing"], "method": "Plane-wave PAW DFT in our DFT code, on a free-standing monolayer that repeats only in its plane, with no symmetry and no vibrations. r²SCAN+rVV10 made 89 rough relaxations in a cell of 48 sites at one k-point, from different sites, remade bonds, random moves and net spins, and from the lowest neutral shapes among 120 relaxations in the learned potential PET-MAD and in another. r²SCAN+rVV10 relaxed the lowest few at each charge in the main cell of 108 sites at Γ, and HSE06, which has no dispersion here, relaxed the lowest few of those, and each charge's shape at the next. r²SCAN+rVV10 also tried HSE06's lowest. rev-vdW-DF2 relaxed only r²SCAN+rVV10's lowest, or failing that HSE06's. Each of these three functionals has its own lattice, which is held. Forces were brought under 0.025 eV/Å. The charges from −2 to +2 were tried. The screened hybrid is a single point on HSE06's structure. It is r²SCAN with a share of exact exchange that follows the sheet's calculated screening, from 6% at short range to 100% at long range. Spin–orbit coupling is only in the values that name it, which are single points with any moment along the normal. Each listed charge's lowest state in the main cell was tested by our DFT code's search for lower electronic states. A charged cell is corrected to a lone defect by our own form of the dielectric-slab correction (after Komsa and others, Phys. Rev. X 4, 031044), with r²SCAN+rVV10's static polarisabilities and the far atoms' potentials. The large cell has 243 sites.", "lab_check_and_known_error": "This kind missed its lab check for levels, sites and ionisation energies, and passed it for the type of doping. The levels were measured by tunnelling in Mo and W dichalcogenides on substrates, while these sheets are free, and are themselves uncertain by 0.1 to 0.35 eV. With spin–orbit shifts added, HSE06's one-electron levels missed 21 measured depths by 0.30 eV on average (14% of the gap, against a mark of 10%), mostly by being shallower, and ordered 87% of clearly different pairs rightly. Its charge transition levels missed 12 by 0.29 eV (15%), the screened hybrid's by 0.27 (14%), and both ordered only 55% rightly. HSE06 had the measured type of doping in 24 of 26 cases, and the site, shape or spin in 10 of 14, some of them measured on thicker crystals, and two hosts' ionisation energies missed by 3% on average. Before doubtful measurements were set aside those were 25 of 29, 10 of 15 and, for three hosts, 6%. No formation energy was checked against a measurement. In r²SCAN+rVV10, and mostly in Mo and W dichalcogenides, a cell about twice as large moved formation energies and levels by 0.02 eV on average (under 1% of the mean energy or gap), though a shallow carrier's can move by 0.2. In that functional VASP repeated 49 formation energies to 0.02 eV on average (0.7% of their mean size), and 99 levels to under 0.01 eV (0.3% of the gap). In 59 cases from across this kind, a search with three times the starts found an HSE06 state that was over 0.1 eV lower (4% of a typical gap) at 10 of 195 charges, by up to 0.85 eV, though at none in a Mo or W dichalcogenide.", "definitions": "A defect counts as named while its guests stay near their sites and no other atom leaves its own by most of a bond. Other defects of the same atoms, such as swaps, weren't searched in full. Charge transition levels are thermodynamic, between the lowest shapes and spins found at each charge, and include the weakly screened energy of charging a sheet in vacuum. Of the band gaps, only the screened hybrid's and G₀W₀'s have that energy too, so a level just beyond another method's edge (a negative depth) can be inside a free sheet's gap. The screened hybrid's depths can be a few tenths of an eV too large, as its gap is mostly wider than G₀W₀'s and lacks spin–orbit coupling. A substrate or a dielectric would narrow the gap, and make donors and acceptors shallower. A carrier spreads over the cell if its mean weight on the outer half of the atoms is over 60% of that on all. A charge that is only such a carrier isn't counted, and a method that doesn't hold a charge has no value for its levels. A defect that is positive at mid-gap acts as a donor, and one that is negative as an acceptor, while a neutral one may still be a deep trap. There two charges are given where a level lies within 0.1 eV, and a neutral defect's spread carrier counts as given up. The screening length is 2π times the in-plane polarisability. One-electron levels are Kohn–Sham eigenvalues above that method's valence band, aligned by the far atoms with no charge correction. They're among the ten bands on either side of the last filled one, less those that spread over the cell. Without spin or spin–orbit coupling each holds two electrons. HSE06's solid reservoirs have r²SCAN+rVV10's cells, which are scaled to its own minimum unless they hold layers, chains or molecules. In a limit that is rich in one of the host's elements, the monolayer sets the other's, and no further compound is considered. A method in which the monolayer is unstable against its elements has no such limits. Heights count from the bent sheet, and nearest atoms are in Å from the defect's middle, with z along the normal. Moments are Hirshfeld's. A small v is a vacancy.", "notes": ["Au_ad(0) ended with another shape in rev-vdW-DF2 than it started with.", "At the charge +2, r²SCAN+rVV10 didn't hold a further hole at the defect.", "At the charge -2, r²SCAN+rVV10 didn't hold a further electron at the defect."], "host_values": {"lattice_constants_Å": {"HSE06": [3.287], "r²SCAN+rVV10": [3.299], "rev-vdW-DF2": [3.304]}, "bonds_in_HSE06_Å": {"W–Se": [2.52]}, "band_gap_eV": {"HSE06": 2.08, "screened hybrid": 2.58, "r²SCAN+rVV10": 1.7, "rev-vdW-DF2": 1.6, "r²SCAN+rVV10 with spin–orbit coupling": 1.41, "G₀W₀ from r²SCAN, on HSE06's structure": 2.35}, "valence_band_from_the_vacuum_eV": {"HSE06": -5.47, "screened hybrid": -5.77, "r²SCAN+rVV10": -5.34, "rev-vdW-DF2": -5.31, "r²SCAN+rVV10 with spin–orbit coupling": -5.09}, "static_screening_length_in_r²SCAN+rVV10_Å": 44.1, "formation_energy_eV_per_formula_unit": {"HSE06": -1.94, "r²SCAN+rVV10": -1.62, "rev-vdW-DF2": -1.48}}, "formation_energy_when_neutral_eV": {"from fcc Au": {"HSE06": 2.5, "r²SCAN+rVV10": 2.87, "rev-vdW-DF2": 2.5, "r²SCAN+rVV10 in the large cell": 2.87}}, "energy_released_as_the_free_neutral_atom_joins_the_sheet_eV": {"HSE06": 0.41, "r²SCAN+rVV10": 0.95, "rev-vdW-DF2": 0.87, "r²SCAN+rVV10 in the large cell": 0.95}, "charge_with_the_Fermi_level_at_mid_gap": {"HSE06": "0", "screened hybrid": "0", "r²SCAN+rVV10": "0", "rev-vdW-DF2": "0"}, "charges_stable_within_the_gap": {"HSE06": [1, 0, -1], "screened hybrid": [1, 0, -1]}, "charge_transition_levels": [{"transition": "(+1/0)", "from_the_vacuum_eV": {"HSE06": -5.31, "screened hybrid": -5.38, "r²SCAN+rVV10": -5.35, "rev-vdW-DF2": -5.41, "r²SCAN+rVV10 with spin–orbit coupling": -5.31, "r²SCAN+rVV10 in the large cell": -5.34}, "above_the_valence_band_eV": {"HSE06": 0.17, "screened hybrid": 0.38, "r²SCAN+rVV10": 0.0, "rev-vdW-DF2": -0.1, "r²SCAN+rVV10 with spin–orbit coupling": -0.22, "r²SCAN+rVV10 in the large cell": 0.01}, "below_the_conduction_band_eV": {"HSE06": 1.91, "screened hybrid": 2.19, "r²SCAN+rVV10": 1.71, "rev-vdW-DF2": 1.7, "r²SCAN+rVV10 with spin–orbit coupling": 1.63, "r²SCAN+rVV10 in the large cell": 1.7}}, {"transition": "(0/-1)", "from_the_vacuum_eV": {"HSE06": -3.77, "screened hybrid": -3.87, "r²SCAN+rVV10": -3.96, "rev-vdW-DF2": -4.19, "r²SCAN+rVV10 with spin–orbit coupling": -3.96, "r²SCAN+rVV10 in the large cell": -3.98}, "above_the_valence_band_eV": {"HSE06": 1.7, "screened hybrid": 1.9, "r²SCAN+rVV10": 1.38, "rev-vdW-DF2": 1.13, "r²SCAN+rVV10 with spin–orbit coupling": 1.13, "r²SCAN+rVV10 in the large cell": 1.37}, "below_the_conduction_band_eV": {"HSE06": 0.38, "screened hybrid": 0.68, "r²SCAN+rVV10": 0.32, "rev-vdW-DF2": 0.47, "r²SCAN+rVV10 with spin–orbit coupling": 0.29, "r²SCAN+rVV10 in the large cell": 0.34}}], "agreement_of_the_methods": "HSE06, r²SCAN+rVV10 and rev-vdW-DF2 agree on the sign of the formation energy from the elements, and span 0.37 eV, or 13% of the largest. HSE06, screened hybrid, r²SCAN+rVV10 and rev-vdW-DF2 agree on its charge at mid-gap. From the vacuum, the 4 functionals' (+1/0) levels span 0.10 eV, or 5% of HSE06's gap. From the vacuum, the 4 functionals' (0/-1) levels span 0.42 eV, or 20% of HSE06's gap.", "states": [{"charge": 1, "method": "HSE06", "net_spin_μB": 0, "structure": "One Au lies 1.96 Å beyond the sheet's outer plane of atoms, in a hollow, with 3 Se at 2.72 and 2.74 (×2) Å.", "Bader_charges_e": ["Au +0.25"], "one_electron_levels_in_the_gap_eV": {"HSE06": ["0.70: empty, 47% on Au, 28% on Se, 25% on W"], "r²SCAN+rVV10 with spin–orbit coupling": ["0.19 (×2): empty"]}, "charge_correction_eV": 0.83, "nearest_atoms": ["Au 0.00 0.00 3.63", "Se 0.00 -1.88 1.65", "Se -1.64 0.96 1.66", "Se 1.64 0.96 1.66", "W -1.65 -0.94 0.01", "W 1.65 -0.94 0.01", "W 0.00 1.92 0.01"], "next_states_found": [{"higher_by_eV": {"HSE06": 0.03}, "net_spin_μB": 0, "structure": "One Au lies 2.28 Å beyond the sheet's outer plane of atoms, in line with a site of Se along the normal, with 1 Se at 2.38 Å."}]}, {"charge": 0, "method": "HSE06", "net_spin_μB": 1, "structure": "One Au lies 2.37 Å beyond the sheet's outer plane of atoms, leaning from its nearest atom, with 1 Se at 2.61 Å.", "largest_moments_μB": ["Au 0.66", "W 0.09", "Se 0.07"], "Bader_charges_e": ["Au -0.11"], "one_electron_levels_in_the_gap_eV": {"HSE06": ["0.46: up, filled, 57% on Au, 23% on Se, 20% on W", "1.54: down, empty, 48% on Au, 27% on Se, 25% on W"], "r²SCAN+rVV10 with spin–orbit coupling": ["0.13: filled", "0.84: empty"]}, "nearest_atoms": ["Au 0.00 0.00 4.04", "Se -0.92 0.53 1.66", "Se 0.71 -2.31 1.67", "Se 2.36 0.54 1.67", "Se -2.57 -2.31 1.67", "Se 0.72 3.39 1.67"], "next_states_found": [{"higher_by_eV": {"HSE06": 0.0}, "net_spin_μB": 1, "structure": "One Au lies 2.26 Å beyond the sheet's outer plane of atoms, in a hollow, with 3 Se at 2.92 and 2.96 (×2) Å."}]}, {"charge": -1, "method": "HSE06", "net_spin_μB": 0, "structure": "One Au lies 2.33 Å beyond the sheet's outer plane of atoms, in a hollow, with 3 Se at 2.97 Å.", "Bader_charges_e": ["Au -0.45"], "one_electron_levels_in_the_gap_eV": {"HSE06": ["1.23: filled, 51% on Au, 25% on Se, 24% on W"], "r²SCAN+rVV10 with spin–orbit coupling": ["0.75 (×2): filled"]}, "charge_correction_eV": 0.89, "nearest_atoms": ["Au 0.00 0.00 4.01", "Se 1.64 0.95 1.72", "Se 0.00 -1.89 1.72", "Se -1.64 0.95 1.72", "W 1.63 -0.94 0.04", "W 0.00 1.88 0.04", "W -1.63 -0.94 0.04", "Se 3.29 -1.90 1.68", "Se 0.00 3.80 1.68", "Se -3.29 -1.90 1.68"], "next_states_found": [{"higher_by_eV": {"HSE06": 0.12}, "net_spin_μB": 0, "structure": "One Au lies 2.42 Å beyond the sheet's outer plane of atoms, in line with a site of W along the normal, with 3 Se at 3.04 (×2) and 3.05 Å."}]}], "lowest_neutral_shapes_of_the_search": [{"method": "r²SCAN+rVV10, roughly, in the small cell", "above_the_lowest_eV": 0.0, "net_spin_μB": 1, "structure": "One Au lies 2.22 Å beyond the sheet's outer plane of atoms, leaning from its nearest atom, with 1 Se at 2.55 Å."}, {"method": "r²SCAN+rVV10, roughly, in the small cell", "above_the_lowest_eV": 0.0, "net_spin_μB": 1, "structure": "One Au lies 2.12 Å beyond the sheet's outer plane of atoms, in a hollow, with 3 Se at 2.83 (×2) and 2.85 Å."}], "run_times": ["r²SCAN+rVV10 single point in our DFT code (48 atoms): 18 s on 4 vCPUs (AMD EPYC).", "r²SCAN+rVV10 rough relaxations of the search, up to eight in turn, in our DFT code, 17 runs (49 atoms): 36 to 14,035 s each on 4 vCPUs (AMD EPYC, Intel Xeon).", "relaxations with a learned potential, and not DFT (49 atoms): 7 s on one shared H100.", "relaxations with the learned potential PET-MAD, and not DFT (49 atoms): 89 s on 16 vCPUs (AMD EPYC).", "r²SCAN+rVV10 single point in our DFT code, 5 runs (108 to 109 atoms): 34 to 78 s each on 16 vCPUs (AMD EPYC).", "r²SCAN+rVV10 relaxation in our DFT code, 10 runs (109 atoms): 48 to 3,929 s each on 16 vCPUs (AMD EPYC, Intel Xeon).", "HSE06 single point in our DFT code (108 atoms): 14 s on one H200.", "HSE06 relaxation in our DFT code, 10 runs (109 atoms): 127 to 579 s each on 16 vCPUs (AMD EPYC).", "HSE06 search for a lower electronic state in our DFT code, 3 runs (109 atoms): 1,044 to 1,551 s each on 16 vCPUs (AMD EPYC).", "HSE06 search for a lower electronic state in our DFT code, 2 runs (109 atoms): 41 to 53 s each on one H100.", "r²SCAN+rVV10 search for a lower electronic state in our DFT code, 5 runs (109 atoms): 128 to 381 s each on 16 vCPUs (AMD EPYC).", "screened hybrid single point in our DFT code (108 atoms): 24 s on one H100.", "screened hybrid single point with a search for a lower electronic state in our DFT code, 2 runs (109 atoms): 1,565 to 1,878 s each on 16 vCPUs (AMD EPYC).", "rev-vdW-DF2 single point in our DFT code (108 atoms): 27 s on 16 vCPUs (AMD EPYC).", "rev-vdW-DF2 relaxation with a search for a lower electronic state in our DFT code, 3 runs (109 atoms): 49 to 173 s each on 16 vCPUs (AMD EPYC).", "r²SCAN+rVV10 spin–orbit single point in our DFT code (108 atoms): 14 s on one H100.", "r²SCAN+rVV10 spin–orbit single point with a search for a lower electronic state in our DFT code, 3 runs (109 atoms): 198 to 364 s each on 32 vCPUs (AMD EPYC).", "r²SCAN+rVV10 single point in our DFT code (243 atoms): 13 s on one H200.", "r²SCAN+rVV10 relaxation in our DFT code, 3 runs (244 atoms): 120 to 173 s each on 32 vCPUs (AMD EPYC).", "screened hybrid single point with a search for a lower electronic state in our DFT code, in which at least one calculation stopped for want of memory (109 atoms): 1,265 s on 16 vCPUs (AMD EPYC).", "screened hybrid single point with a search for a lower electronic state in our DFT code (109 atoms): 2,539 s on 60 vCPUs (Intel Xeon)."]}